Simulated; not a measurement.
{"formula": "CuMgCl3", "space_group": "P2_1/m", "property": "relaxed structure and formation energy", "method": {"name": "r²SCAN+rVV10", "program": "dft"}, "notes": ["The hull is built from a list of measured and predicted phases of these elements, in the same method. Most of those were relaxed by a learned potential and then loosely by DFT, which in a few left the potential's cell as it was.", "In our tests the cohesive energies of 22 transition metals missed by 0.4 eV per atom on average, and a compound carries its elements' errors in proportion.", "A label such as Cl1 counts that element's sites, in the structure's order.", "The formation energy is relative to fcc Cu, hcp Mg and Cl₂ molecules.", "Our list of phases has no other structure of this formula, so none was compared.", "r²SCAN binds monovalent Cu in halides too weakly against divalent Cu and the metal, by 0.3 to 0.5 eV for each Cu atom in our tests against measurement. So it makes the real CuCl, CuBr and CuI unstable, and halides with less Cu too stable.", "r²SCAN+rVV10 puts Cu's and Ag's filled d levels too high, so such a compound's gap is typically 1 to 2 eV too narrow, and can close."], "caution": "Some of these results are doubtful; see the notes after them.", "values": {"formation_energy_eV_per_atom": -1.55, "energy_above_hull_meV_per_atom": 42, "cohesive_energy_eV_per_atom": 3.53, "band_gap_eV": 2.45, "gap_is_direct": true, "least_direct_gap_eV": 2.45, "density_g_per_cm3": 3.1, "volume_Å3_per_atom": 20.82, "magnetic_order": "none", "dimensions_of_bonding": 3, "is_polar": false, "nearest_neighbours_Å": {"Cu–Cl": 2.21, "Mg–Cl": 2.49}, "neighbours": {"Cu": "4 Cl (1 at 2.21, 2 at 2.25 and 1 at 2.79 Å) [CuCl₄, with angles of 91, 99, 110 and 124°]", "Mg": "6 Cl (3 at 2.49, 1 at 2.51 and 2 at 2.53 Å) [MgCl₆ octahedron, angles 85 to 96°]", "Cl1": "3 Cu (2 at 2.25 and 1 at 2.79 Å) and 1 Mg at 2.49 Å", "Cl2": "1 Cu at 2.21 Å and 2 Mg at 2.49 Å", "Cl3": "3 Mg (1 at 2.51 and 2 at 2.53 Å)"}, "shortest_distances_of_other_pairs_Å": {"Cu–Cu": 3.56, "Mg–Mg": 3.65, "Cu–Mg": 3.96}, "lowest_mixture_of_other_formulas": [{"formula": "MgCl2", "space_group": "R-3m", "share_of_atoms": 0.6, "formation_energy_eV_per_atom": -2.229, "structure_is_from": "the Materials Project"}, {"formula": "Cu3Cl4", "space_group": "I-42m", "share_of_atoms": 0.35, "formation_energy_eV_per_atom": -0.725, "structure_is_from": "OQMD"}, {"formula": "Cu", "share_of_atoms": 0.05}], "energy_above_that_mixture_meV_per_atom": 42}, "structure": {"cell": {"a": 6.428, "b": 3.7, "c": 8.757, "beta": 91.53}, "sites": [["Cu", "2e", 0.1105, 0.25, 0.3489], ["Mg", "2e", 0.4102, 0.25, 0.8308], ["Cl", "2e", 0.0888, 0.25, 0.6662], ["Cl", "2e", 0.4522, 0.25, 0.3277], ["Cl", "2e", 0.7283, 0.25, 0.0036]], "relaxed_in": "r²SCAN+rVV10", "before_relaxation": {"source": "a calculated one from the Alexandria database", "space_group": "P2_1/m", "cell": {"a": 6.494, "b": 3.749, "c": 9.604, "beta": 92.34}, "sites": [["Cu", "2e", 0.0785, 0.25, 0.309], ["Mg", "2e", 0.4255, 0.25, 0.8372], ["Cl", "2e", 0.1113, 0.25, 0.6754], ["Cl", "2e", 0.4216, 0.25, 0.3019], ["Cl", "2e", 0.7224, 0.25, 0.0167]]}}, "notes_on_the_results": {"notes": ["DFT reaches this structure both by itself and after a learned potential has taken the relaxation's first steps. No distortion of lower symmetry was looked for, except any that an order of spins or orbitals brings, so the crystal may be unstable against one.", "The crystal's relaxation moved far from the starting structure.", "Through its 4 Cl, Cu shares edges with 2 Cu, and corners with 2 Cu (Cu–Cl–Cu 110°) and 5 Mg. Through its 6 Cl, Mg shares edges with 4 Mg, and corners with 5 Cu.", "The crystal's strongest bonds, judged by their lengths, formed layers before its relaxation, and now form a three-dimensional network. A bond that joins them, Cu–Cl, has shortened from 3.52 to 2.79 Å.", "No moments survive from a start with parallel spins.", "The band gap is direct, at Γ."], "on_the_method": {"known_error": "On compounds with a large volume per atom in our tests, it missed measured formation enthalpies by 0.06 eV per atom and volumes by 1.7% on average. Its competing phases and elements may have used any of our builds. Put on one zero, their energies agreed within 0.13 meV per atom in nine of ten, but about one magnetic run in fifty ended in another state."}}, "run_times": {"relaxation_and_ground_state": ["The learned potential PET-MAD, first guess at the structure, which DFT may not use (10 atoms): 8 s on 4 vCPUs (AMD EPYC).", "r²SCAN+rVV10 single point, 3 runs (10 atoms): from 12 s (48 k-points, spin-polarised) to 16 s (168 k-points) on 4 vCPUs (Intel Xeon), summing to 40 s.", "r²SCAN+rVV10 relaxation (10 atoms, 48 k-points, 9 steps): 13 s on 16 vCPUs (Intel Xeon).", "r²SCAN+rVV10 relaxation, 2 runs (10 atoms): 10 s (36 k-points, 2 steps) and 15 s (24 k-points, 8 steps) on 4 vCPUs (Intel Xeon).", "r²SCAN+rVV10 single point with band energies (10 atoms, 48 k-points, bands at 98 k-points): 7 s on 16 vCPUs (Intel Xeon).", "r²SCAN+rVV10 single point with band energies (10 atoms, 48 k-points, bands at 11 k-points): 9 s on 4 vCPUs (Intel Xeon).", "Together these used 11 vCPU-minutes."]}}